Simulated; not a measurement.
{"material": "amorphous La₀.₇Be₀.₃O₀.₈₂N₀.₃₅ on GaSb", "family": "amorphous insulators on silicon, germanium and other cubic channels", "design": {"channel": "GaSb", "host": "La", "guest": "Be", "share": 0.3, "nitrogen": 0.3}, "what": "one cell of amorphous La₀.₇Be₀.₃O₀.₈₂N₀.₃₅", "formula": "Be14La33N17O38", "method": "Quenched from the melt with the learned potential PET-MAD, which also gave the vibrations, and relaxed with its cell in r²SCAN (our DFT code). The gap with vibrations is from one snapshot, so its difference from the gap at rest is noisy. A gap is at Γ. It passes over one filled level for every 20 anions, and up to as many empty ones that are spread over fewer than ten atoms. The optical permittivity is from r²SCAN in VASP.", "check_against_measurements": {"summary": "This method failed its check, against internal photoemission from one group on 12 channels and photoemission from seven groups on silicon. Between channels, a change in the insulator's conduction edge over the channel's valence edge was 0.68 eV off (root mean square), where 0.5 was allowed and predicting no change gives 0.70. A change of insulator was 0.69 eV off for electrons, against 0.64, and 0.87 for holes, against 0.92. Without silica, both were about twice as far off as predicting no change. Against internal photoemission, the conduction edges of insulators other than silica lay 0.5 eV too low on silicon, on average, and 0.5 eV too high on germanium. Barriers for holes were 0.7 eV too high on average, and Al₂O₃'s and HfO₂'s on silicon 0.9 to 2.3 eV too high. Nine of the alloy channels weren't compared, SiGe among them. The channel's gap, which the barrier for electrons subtracts, is unchecked, as are the density, the permittivity and the bonds.", "properties": {}}, "caveats": ["By our own rule, a cell is partly crystallised if its cations' strongest Bragg peak is over half a perfect crystal's. Glassy ones have 0.15 to 0.4 of it, and some lie between.", "The hybrid's gaps of these glasses can miss those of real films by about 2 eV either way. Silica's is 9.9 eV against a measured 8.9 (Afanas'ev and Stesmans, 2000)."], "quench_ps": 13.8, "partly_crystallised": false, "density_g_cm3": 5.544, "optical_permittivity_zz": 4.719, "gap_ev": {"r2scan": 2.483, "hse06": 3.202, "dielectric_dependent_pbe0": 3.655, "dielectric_dependent_pbe0_with_vibrations": 3.551}, "cations": {"Be": {"anions_around": 3.214, "median_bond_angstrom": 1.619}, "La": {"anions_around": 5.909, "median_bond_angstrom": 2.483}}, "largest_force_left_ev_angstrom": 0.05, "structure_from_learned_potential": {"lattice_angstrom": [[11.85, 0.0, 0.0], [0.0, 11.85, 0.0], [0.0, 0.0, 11.85]], "sites_fractional": [["O", 0.4954, 0.8052, 0.9322], ["Be", 0.8237, 0.7321, 0.2682], ["La", 0.7695, 0.2455, 0.3387], ["Be", 0.0049, 0.7838, 0.1686], ["La", 0.708, 0.0939, 0.8083], ["O", 0.6285, 0.2332, 0.6875], ["La", 0.0509, 0.1353, 0.2841], ["Be", 0.3892, 0.8358, 0.2256], ["Be", 0.1378, 0.6906, 0.0484], ["La", 0.8552, 0.9603, 0.1835], ["O", 0.5875, 0.3977, 0.9401], ["N", 0.7135, 0.3544, 0.4991], ["La", 0.1461, 0.1546, 0.9237], ["La", 0.2977, 0.5727, 0.2544], ["O", 0.0677, 0.4996, 0.7671], ["O", 0.5936, 0.6488, 0.114], ["O", 0.6188, 0.6319, 0.8511], ["O", 0.7071, 0.0959, 0.1901], ["La", 0.4433, 0.616, 0.9699], ["O", 0.8664, 0.9865, 0.7037], ["La", 0.2676, 0.9897, 0.4213], ["Be", 0.1617, 0.8485, 0.224], ["O", 0.9934, 0.5185, 0.5367], ["O", 0.4119, 0.4697, 0.1224], ["N", 0.0278, 0.3251, 0.948], ["La", 0.3283, 0.5453, 0.6451], ["O", 0.7779, 0.2861, 0.8836], ["La", 0.7013, 0.7671, 0.9954], ["O", 0.3586, 0.4902, 0.8394], ["La", 0.787, 0.9166, 0.5044], ["N", 0.7977, 0.3899, 0.1593], ["O", 0.6022, 0.8794, 0.5341], ["La", 0.5099, 0.0652, 0.595], ["N", 0.2956, 0.2754, 0.9692], ["La", 0.9471, 0.3433, 0.7679], ["N", 0.4007, 0.7381, 0.6494], ["N", 0.2428, 0.9858, 0.0008], ["Be", 0.1716, 0.8752, 0.9638], ["La", 0.5707, 0.976, 0.2885], ["La", 0.4541, 0.9908, 0.9564], ["N", 0.8777, 0.7394, 0.1378], ["La", 0.1733, 0.4627, 0.9383], ["La", 0.244, 0.2278, 0.6238], ["O", 0.5912, 0.5753, 0.3261], ["La", 0.5657, 0.791, 0.7362], ["O", 0.9026, 0.0544, 0.3804], ["Be", 0.1176, 0.9794, 0.0939], ["O", 0.1474, 0.6524, 0.6272], ["O", 0.1805, 0.4188, 0.5936], ["Be", 0.9358, 0.7039, 0.0132], ["O", 0.6968, 0.1189, 0.5051], ["N", 0.5976, 0.1664, 0.9796], ["La", 0.885, 0.2505, 0.055], ["N", 0.1069, 0.8229, 0.0813], ["O", 0.1192, 0.8553, 0.8452], ["N", 0.548, 0.9886, 0.775], ["O", 0.1515, 0.1619, 0.456], ["N", 0.8778, 0.7543, 0.9008], ["N", 0.0089, 0.0655, 0.076], ["Be", 0.6589, 0.285, 0.9465], ["N", 0.9701, 0.3083, 0.2921], ["N", 0.7525, 0.9739, 0.9992], ["O", 0.8292, 0.5139, 0.7136], ["La", 0.6187, 0.4507, 0.1512], ["O", 0.8774, 0.7437, 0.5664], ["La", 0.0456, 0.7097, 0.4499], ["La", 0.9534, 0.6659, 0.7407], ["La", 0.9369, 0.9375, 0.891], ["La", 0.4406, 0.3046, 0.8459], ["N", 0.3062, 0.0342, 0.612], ["O", 0.754, 0.8375, 0.3143], ["Be", 0.2931, 0.9803, 0.1288], ["La", 0.7953, 0.5421, 0.5033], ["O", 0.5498, 0.3147, 0.282], ["Be", 0.6794, 0.0815, 0.056], ["O", 0.8661, 0.6311, 0.3393], ["Be", 0.0947, 0.5173, 0.6288], ["O", 0.2662, 0.3675, 0.2857], ["O", 0.495, 0.7731, 0.2758], ["Be", 0.6881, 0.238, 0.5693], ["La", 0.3793, 0.2838, 0.163], ["O", 0.0341, 0.6115, 0.0205], ["La", 0.6546, 0.467, 0.7539], ["N", 0.0732, 0.181, 0.7248], ["La", 0.2413, 0.8497, 0.6861], ["O", 0.4468, 0.0526, 0.4042], ["O", 0.2737, 0.7932, 0.274], ["O", 0.1179, 0.8915, 0.5308], ["O", 0.3744, 0.5578, 0.445], ["La", 0.1063, 0.3937, 0.409], ["O", 0.2527, 0.6321, 0.0478], ["O", 0.4123, 0.3421, 0.635], ["O", 0.1895, 0.9901, 0.2143], ["La", 0.5077, 0.7069, 0.4716], ["La", 0.5188, 0.406, 0.4542], ["Be", 0.568, 0.6702, 0.2386], ["N", 0.4193, 0.9569, 0.166], ["O", 0.1094, 0.5659, 0.308], ["La", 0.0155, 0.0546, 0.591], ["O", 0.5988, 0.5697, 0.5844], ["O", 0.0405, 0.83, 0.2847], ["La", 0.9408, 0.517, 0.1922]]}, "structure_after_r2scan": {"lattice_angstrom": [[12.38, 0.118, -0.063], [0.118, 11.475, -0.016], [-0.063, -0.016, 11.715]], "sites_fractional": [["O", 0.4792, 0.8086, 0.9275], ["Be", 0.8289, 0.7302, 0.2691], ["La", 0.7822, 0.2429, 0.338], ["Be", 0.0127, 0.7873, 0.1726], ["La", 0.7017, 0.1007, 0.8097], ["O", 0.6286, 0.2486, 0.6777], ["La", 0.0476, 0.116, 0.285], ["Be", 0.3924, 0.8442, 0.2261], ["Be", 0.1373, 0.682, 0.0493], ["La", 0.8462, 0.9595, 0.1845], ["O", 0.5856, 0.4125, 0.9421], ["N", 0.7311, 0.3535, 0.4962], ["La", 0.144, 0.1491, 0.9248], ["La", 0.2962, 0.5671, 0.2545], ["O", 0.0753, 0.4921, 0.7631], ["O", 0.5984, 0.655, 0.1135], ["O", 0.621, 0.6432, 0.8516], ["O", 0.7003, 0.0956, 0.1927], ["La", 0.4463, 0.6127, 0.9722], ["O", 0.8531, 0.9969, 0.702], ["La", 0.2687, 0.9899, 0.426], ["Be", 0.1697, 0.8471, 0.2231], ["O", 0.9963, 0.5129, 0.5368], ["O", 0.4186, 0.4674, 0.1279], ["N", 0.024, 0.3241, 0.9502], ["La", 0.3252, 0.5414, 0.6389], ["O", 0.77, 0.2972, 0.8836], ["La", 0.7059, 0.7654, 0.9891], ["O", 0.3578, 0.4922, 0.8375], ["La", 0.7747, 0.9201, 0.5093], ["N", 0.7958, 0.39, 0.1606], ["O", 0.5962, 0.8799, 0.5331], ["La", 0.5001, 0.0853, 0.5968], ["N", 0.2982, 0.2632, 0.9567], ["La", 0.9483, 0.3439, 0.7687], ["N", 0.3937, 0.7375, 0.6451], ["N", 0.2398, 0.9737, 0.992], ["Be", 0.1655, 0.864, 0.9591], ["La", 0.5619, 0.9938, 0.2946], ["La", 0.4446, 0.0004, 0.954], ["N", 0.889, 0.7433, 0.1422], ["La", 0.177, 0.4572, 0.9361], ["La", 0.2345, 0.2218, 0.6359], ["O", 0.6008, 0.5841, 0.3286], ["La", 0.5492, 0.7985, 0.7354], ["O", 0.8956, 0.0554, 0.3889], ["Be", 0.1147, 0.9686, 0.092], ["O", 0.1505, 0.6489, 0.6226], ["O", 0.1848, 0.4152, 0.5832], ["Be", 0.9393, 0.7041, 0.0152], ["O", 0.6834, 0.1179, 0.4974], ["N", 0.5976, 0.1778, 0.9849], ["La", 0.8856, 0.2475, 0.053], ["N", 0.1111, 0.8168, 0.0836], ["O", 0.1066, 0.8434, 0.8422], ["N", 0.5429, 0.0039, 0.7772], ["O", 0.1454, 0.1579, 0.4596], ["N", 0.8774, 0.7552, 0.903], ["N", 0.0063, 0.0556, 0.0747], ["Be", 0.6576, 0.2978, 0.9519], ["N", 0.9736, 0.2978, 0.2847], ["N", 0.7543, 0.982, 0.9953], ["O", 0.8373, 0.5204, 0.7175], ["La", 0.6184, 0.4489, 0.1642], ["O", 0.8887, 0.754, 0.5693], ["La", 0.0447, 0.7097, 0.4505], ["La", 0.9654, 0.6698, 0.746], ["La", 0.9326, 0.9432, 0.8905], ["La", 0.4448, 0.3045, 0.8466], ["N", 0.3095, 0.032, 0.6159], ["O", 0.7562, 0.8356, 0.3135], ["Be", 0.2893, 0.981, 0.1218], ["La", 0.8009, 0.5458, 0.5069], ["O", 0.5433, 0.3106, 0.2916], ["Be", 0.6763, 0.0867, 0.0573], ["O", 0.8727, 0.6271, 0.3404], ["Be", 0.0986, 0.5128, 0.624], ["O", 0.2582, 0.3602, 0.2699], ["O", 0.4975, 0.7842, 0.2758], ["Be", 0.6929, 0.2371, 0.564], ["La", 0.3839, 0.2743, 0.1669], ["O", 0.0356, 0.6079, 0.0168], ["La", 0.6685, 0.4706, 0.7613], ["N", 0.066, 0.1706, 0.7276], ["La", 0.2392, 0.8501, 0.6907], ["O", 0.4363, 0.069, 0.4064], ["O", 0.2826, 0.7946, 0.2712], ["O", 0.1226, 0.8929, 0.5329], ["O", 0.3873, 0.5433, 0.4428], ["La", 0.108, 0.3843, 0.4008], ["O", 0.2487, 0.6199, 0.0464], ["O", 0.4082, 0.319, 0.6377], ["O", 0.1919, 0.9916, 0.2073], ["La", 0.5057, 0.705, 0.4701], ["La", 0.5304, 0.3959, 0.4694], ["Be", 0.5749, 0.6812, 0.2393], ["N", 0.4129, 0.9718, 0.1658], ["O", 0.1124, 0.566, 0.3047], ["La", 0.0063, 0.0472, 0.5881], ["O", 0.6032, 0.5663, 0.5871], ["O", 0.052, 0.8389, 0.2869], ["La", 0.9426, 0.5109, 0.1892]]}, "run_times": ["r²SCAN and HSE06 on the channel's crystal in our DFT code (8 atoms): 64 s on 16 vCPUs (AMD EPYC).", "melt, quench and vibrations of the glass with PET-MAD, 6 runs (102 atoms): 1,011 to 2,398 s each on 4 vCPUs (AMD EPYC, Intel Xeon).", "r²SCAN relaxation of the glass in our DFT code, 6 runs (102 atoms): 305 to 897 s each on 16 vCPUs (Intel Xeon).", "levels of the glass in our DFT code, once with HSE06 and twice with dielectric-dependent PBE0, 6 runs (102 atoms): 375 to 579 s each on 16 vCPUs (Intel Xeon).", "melt and quench of the insulator on the channel with PET-MAD, 10 runs (257 atoms): 570 to 1,571 s each on 16 vCPUs (AMD EPYC).", "r²SCAN relaxation of the stack in our DFT code, 10 runs (257 atoms): 537 to 1,566 s each on 16 vCPUs (AMD EPYC, Intel Xeon)."]}